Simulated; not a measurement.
{"formula": "Pb4TiO6", "space_group": "Cc", "property": "large polarons", "method": {"name": "r²SCAN, by Fröhlich's model and Feynman's solution of it, from the band masses, the Born charges and the vibrations at Γ", "program": "dft", "known_error": "In our tests on six simple semiconductors and halides, the electrons' coupling lay within 20% of the value that follows from measurements in five (listed by Devreese, arXiv:cond-mat/0004497) and was half of it in CuCl (whose measured phonon we took from memory), and holes, edges of d or f bands and compounds of Pb, Bi or Po weren't tested."}, "notes": ["Spin–orbit coupling is left out. Where an edge is made of the levels of Pb, other than s levels, it can change that carrier's mass severalfold, and the other values change with the mass.", "Masses are in electron masses, at the polar phonons' energy from each band edge, and α is the Fröhlich coupling. The model leaves out short-range forces, which can trap a carrier whatever its α.", "Here k is in the reciprocal vectors of the cell that is given.", "The remaining notes are on the crystal's structure and ground state.", "The gap in r²SCAN is typically 20 to 30% too narrow, by our tests.", "With spin–orbit coupling a gap in r²SCAN is usually too narrow, so it needn't be nearer the real one than the gap without."], "caution": "Some of these results are doubtful; see the notes after them.", "structure": {"cell": {"a": 10.352, "b": 6.682, "c": 12.624, "beta": 106.59}, "sites": [["Pb", "4a", 0, 0.1479, 0], ["Pb", "4a", 0.0874, 0.3213, 0.3083], ["Pb", "4a", 0.2332, 0.2401, 0.6434], ["Pb", "4a", 0.3548, 0.1633, 0.9696], ["Ti", "4a", 0.3621, 0.2651, 0.2277], ["O", "4a", 0.0042, 0.3694, 0.8143], ["O", "4a", 0.073, 0.2791, 0.4838], ["O", "4a", 0.2187, 0.1066, 0.1679], ["O", "4a", 0.3084, 0.4192, 0.329], ["O", "4a", 0.3952, 0.4001, 0.1093], ["O", "4a", 0.3936, 0.1208, 0.5697]], "relaxed_in": "r²SCAN", "starting_structure": "a calculated one from the Alexandria database"}, "values": {"electron_frohlich_coupling": null, "electron_polaron_binding_meV": null, "electron_polaron_mass_m_e": null, "hole_frohlich_coupling": null, "hole_polaron_binding_meV": null, "hole_polaron_mass_m_e": null, "mean_longitudinal_polar_phonon_meV": null}, "ground_state": {"method": "r²SCAN", "program": "dft", "energy_above_hull_meV_per_atom": 101, "magnetic_order": "none"}, "notes_on_the_results": {"notes": ["A polar vibration is so soft that the coupling depends on small errors in the forces. The lowest polar one lies at 21 cm⁻¹, and its kinetic energy is 92% Pb. Adding (2.5 meV)² to the square of each vibration's energy changes the coupling by more than our limit of 8%.", "ε∞ is 5.09 and ε₀ is 22.6, and 1/ε∞ − 1/ε₀, as a mean over directions, is 0.152. The longitudinal polar modes that screen most lie between 9 and 88 meV. One mean stands for them only roughly. Of all this, only ε∞ counts as a value.", "Electrons, at a point near k = (0.67, 0.38, −0.54): the conductivity mass is 0.99, and α uses ⟨√m⟩² = 1.1. Summed over the polar modes, α is 3.51, and with a mean phonon of 34 meV the length √(ħ/2mω) is 10.2 Å. The polaron is bound by 125 meV, and its mass is 2.4. With the band's anisotropy, the coupling is taken to add to the polaron's mass as α = 3.88 would in a round band. By direction and band, the masses run from about 0.62 to 2.4 or more, so one mass stands for them only roughly. None of these numbers for the electrons counts as a value, since they rest on that soft vibration.", "Holes, at a point near k = (0, 0.37, 0): the conductivity mass is 2.2, and α uses ⟨√m⟩² = 2.3. Summed over the polar modes, α is 5.13, and with a mean phonon of 34 meV the length √(ħ/2mω) is 7.0 Å. The polaron is bound by 188 meV, and its mass is 12. None of these numbers for the holes counts as a value, since they rest on that soft vibration."]}, "run_times": {"this_property": ["r²SCAN DFPT Γ-point phonons, permittivity and Born charges with their ground state (22 atoms, 42 k-points, further k-points of its own for the field's response): 2.2 min on 16 vCPUs (AMD EPYC).", "r²SCAN single point with band energies (22 atoms, 24 k-points, bands at 393 k-points): 81 s on 16 vCPUs (AMD EPYC).", "r²SCAN single point with band energies, 3 runs (22 atoms, 24 k-points): from 13 s (bands at 1 k-point) to 6.2 min (bands at 197 k-points) on 4 vCPUs (Intel Xeon), summing to 7.0 min.", "Together these used 85 vCPU-minutes."]}}